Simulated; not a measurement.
{"formula": "Sr3Y2UP6", "space_group": "C2/m", "property": "lattice thermal conductivity", "of": {"temperature_K": 600}, "method": {"name": "the phonons' Boltzmann equation with three-phonon, four-phonon and isotope scattering, and wave-like tunnelling between branches, on forces from r²SCAN+rVV10", "program": "The DFT code, phono3py 4.13 and FourPhonon 1.3, with our own scripts for the force constants", "known_error": "In our test of r²SCAN near 300 K on 44 crystals that are bonded in three dimensions, it lay typically 13% above single crystals' measured values and 50% above polycrystals', and one in ten was off by a factor of 2."}, "notes": ["The crystal is taken as perfectly ordered, and any mixing of its elements on one kind of site, as in a solid solution, would usually lower the conductivity, and greatly if their masses differ widely.", "The conductivity is a mean over directions, for the perfect lattice as it is at 0 K, whether or not that survives to this temperature.", "The force constants were fitted to the forces in 118 randomly displaced supercells, with Born charges found by perturbation theory with r²SCAN.", "The strongest bonds set the cubic forces' share, which says little of a loosely held atom.", "The carriers' medians are weighted by the heat that each mode carries, and that of the free path needn't be the product of the other two. These medians follow whichever modes still carry the heat, so more scattering can raise them.", "Branches are counted from the lowest at each wavevector.", "The phonons' mesh has 810 wavevectors, and a listed mode's share of the heat is that of all its equivalent wavevectors together. The modes nearest Γ also stand for the longer waves that the mesh misses, so their shares, and those of the lowest frequencies, depend on the mesh.", "Tunnelling between branches is in the conductivity, and is left out of the shares of the heat and of the medians.", "An element's sites are numbered in the order in which the structure lists them.", "Wavevectors q are in the reciprocal axes of the conventional cell. After ≡ comes the shortest equivalent one.", "The vibrations are calculated without spin–orbit coupling, which can shift them with such heavy atoms.", "The remaining notes are on the crystal's structure and ground state.", "With spin–orbit coupling a gap in r²SCAN+rVV10 is usually too narrow, so it needn't be nearer the real one than the gap without."], "caution": "The crystal's structure or ground state is in some doubt; see the notes after the results.", "values": {"conductivity_W_per_m_K": 4.2, "conductivity_by_axis_W_per_m_K": {"a": 4.6, "b": 4.2, "c": 4.1}, "principal_conductivities_W_per_m_K": [3.9, 4.2, 4.6], "isotopically_pure_conductivity_W_per_m_K": 4.2, "conductivity_in_100_nm_grains_W_per_m_K": 2.8, "conductivity_by_axis_within_one_100_nm_grain_W_per_m_K": {"a": 3.0, "b": 2.8, "c": 2.7}, "frequency_below_which_heat_is_carried_in_100_nm_grains_cm-1": {"50%": 67, "90%": 128}, "percent_of_heat_by_the_lowest_three_branches_in_100_nm_grains": 74, "lattice_thermal_diffusivity_mm2_per_s": 2.6, "isochoric_heat_capacity_MJ_per_m3_K": 1.61, "heat_carriers": {"median_free_path_nm": 40, "median_speed_km_per_s": 2.6, "median_lifetime_ps": 15, "percent_of_heat_capacity_that_carries_half_the_heat": 1.3}, "frequency_below_which_heat_is_carried_cm-1": {"50%": 57, "90%": 110}, "percent_of_heat_by_frequency_cm-1": {"0 to 20": 6, "20 to 40": 24, "40 to 60": 23, "60 to 80": 23, "80 to 100": 10, "100 to 120": 5, "120 to 140": 3, "140 to 160": 2, "over 160": 3}, "percent_of_heat_by_branch": {"1": 39, "2": 19, "3": 25, "4": 3, "5": 2, "6": 1, "7 to 36": 12}, "modes_that_carry_the_most_heat": [{"branch": 3, "at": "q = (1/9, 0, 0)", "equivalent_wavevectors": 2, "frequency_cm-1": 27, "speed_km_per_s": 4.9, "lifetime_ps": 83, "percent_of_heat": 3.0}, {"branch": 3, "at": "q = (0, 0, 1/9)", "equivalent_wavevectors": 2, "frequency_cm-1": 27, "speed_km_per_s": 4.9, "lifetime_ps": 76, "percent_of_heat": 2.7}, {"branch": 1, "at": "q = (0, 1/5, 0)", "equivalent_wavevectors": 2, "frequency_cm-1": 14, "speed_km_per_s": 2.6, "lifetime_ps": 190, "percent_of_heat": 2.0}, {"branch": 1, "at": "q = (0, 1/5, 1/9)", "equivalent_wavevectors": 4, "frequency_cm-1": 21, "speed_km_per_s": 2.8, "lifetime_ps": 92, "percent_of_heat": 1.9}, {"branch": 1, "at": "q = (1/9, 1/5, 0)", "equivalent_wavevectors": 4, "frequency_cm-1": 20, "speed_km_per_s": 2.7, "lifetime_ps": 100, "percent_of_heat": 1.9}, {"branch": 2, "at": "q = (1/9, 0, −1/9)", "equivalent_wavevectors": 2, "frequency_cm-1": 17, "speed_km_per_s": 2.7, "lifetime_ps": 150, "percent_of_heat": 1.6}, {"branch": 3, "at": "q = (0, 1/5, 0)", "equivalent_wavevectors": 2, "frequency_cm-1": 28, "speed_km_per_s": 5.1, "lifetime_ps": 34, "percent_of_heat": 1.4}, {"branch": 1, "at": "q = (1/9, 0, −1/9)", "equivalent_wavevectors": 2, "frequency_cm-1": 16, "speed_km_per_s": 2.5, "lifetime_ps": 130, "percent_of_heat": 1.3}], "heat_capacity_weighted_anharmonic_linewidth_percent_of_frequency": 1.7, "cubic_forces_at_classical_thermal_displacements_percent_of_harmonic": 23, "four_phonon_percent_of_heat_carrying_phonons_scattering": 8, "tunnelling_percent_of_conductivity": 5}, "structure": {"cell": {"a": 7.105, "b": 12.302, "c": 7.322, "beta": 108.87}, "sites": [["Sr", "2a", 0, 0, 0], ["Sr", "4g", 0, 0.3297, 0], ["Y", "4h", 0, 0.1661, 0.5], ["U", "2d", 0, 0.5, 0.5], ["P", "4i", 0.257, 0, 0.7158], ["P", "8j", 0.2301, 0.3417, 0.7162]], "relaxed_in": "r²SCAN+rVV10", "starting_structure": "a calculated one from the Alexandria database"}, "ground_state": {"method": "r²SCAN+rVV10", "program": "dft", "energy_above_hull_meV_per_atom": 26, "magnetic_order": "none"}, "notes_on_the_results": {"notes": ["The direction of the lowest principal value lies 12° from the normal to a and b.", "The conductivity would be 9% higher without four-phonon scattering, and 1% higher in the relaxation-time approximation.", "Our own correction for the longest sound waves, which phono3py's mesh samples poorly, gives 10% of the conductivity.", "The grains' walls are taken to scatter every phonon. The conductivity in grains includes 0.20 W/(m K) of tunnelling, which was calculated again with the walls' scattering added to the modes' widths. The values by axis within one grain include tunnelling.", "Tunnelling isn't calculated again for the mean values without four-phonon scattering and with one isotope of each element, but is held at 0.20 W/(m K).", "By the fitted force constants, the lowest optical mode at Γ is 104 cm⁻¹, with 75% of its kinetic energy on Sr (56% on Sr1 and 18% on Sr2) and 15% on U; and the lowest mode of the waves that double the cell, at the zone-boundary point q = (1, 0, 0) ≡ (0, 1, 0), is 63 cm⁻¹, with 42% of its kinetic energy on U, 34% on Sr (24% on Sr1) and 15% on P. A mode can be low because its atoms are heavy, so these shares needn't show which atom is held most loosely.", "A separate calculation of its harmonic spectrum, by frozen waves, found no imaginary mode at its own wavevectors.", "The remaining notes are on the crystal's structure and ground state.", "At its size, the gap in r²SCAN+rVV10 is typically 20 to 40% too narrow, by our tests, and can be under half the real one."]}, "run_times": {"this_property": ["Drawing of randomly displaced supercells: 2 s on 4 vCPUs (AMD EPYC).", "r²SCAN+rVV10 single point, 122 runs: from 6 s (36 atoms, 2×2×2 k-mesh) to 45 s (48 atoms, 2×2×2 k-mesh) on 16 vCPUs, summing to 27 min.", "r²SCAN DFPT permittivity and Born charges with their ground state (12 atoms, 84 k-points, 128-point k-mesh for the field's response in a reduced basis, 1,152-point k-mesh for the sum of the electric susceptibility): 6.1 min on 16 vCPUs (Intel Xeon).", "phono3py and FourPhonon, phonon Boltzmann transport with three-phonon scattering and randomly sampled four-phonon processes, after a fit of force constants to given forces (12 atoms, 810 three-phonon q-points): 7.0 min on 16 vCPUs (Intel Xeon).", "Together these used 11 vCPU-hours."]}}